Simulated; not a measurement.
{"formula": "Au2Al2Sn", "space_group": "I4/mmm", "property": "Mössbauer parameters", "of": {"nucleus": "119Sn"}, "method": {"name": "r²SCAN", "program": "dft", "known_error": "In our tests its isomer shifts missed 27 measured ones by 0.12 mm/s on average, and its splittings were typically a quarter off, and too large for tin(II)."}, "notes": ["The parameters are for atoms at rest. Velocities are for the γ ray of 23.87 keV. The splitting has the sign of eQVzz, for the excited level's tabulated quadrupole moment Q of −132 mb (Stone, IAEA, INDC(NDS)-0833, 2021).", "The isomer shift is against CaSnO₃ or SnO₂, from the density at the nucleus by a straight line that is fitted to the measured shifts of 27 sites. How well it ranks similar crystals hasn't been tested.", "Spin–orbit coupling is left out, which can move the gradients at and beside Au and Sn. In our tests it moved some heavy elements' by next to nothing, and Bi's in Bi₂Se₃ by over half."], "values": {"sites": {"Sn": {"isomer_shift_mm_per_s": 2.85, "quadrupole_splitting_mm_per_s": null}}}, "structure": {"cell": {"a": 4.03, "c": 11.979}, "sites": [["Au", "4e", 0, 0, 0.3824], ["Al", "4d", 0, 0.5, 0.25], ["Sn", "2a", 0, 0, 0]], "relaxed_in": "r²SCAN", "starting_structure": "a calculated one from the Alexandria database"}, "ground_state": {"method": "r²SCAN", "program": "dft", "energy_above_hull_meV_per_atom": 124, "magnetic_order": "none"}, "notes_on_the_results": {"notes": ["At Sn the calculation gives a quadrupole splitting of 0.00 mm/s, from Vzz = −0.014 along c and η = 0 (a coarser mesh of k-points changes it by 0.01 mm/s), with Vzz in 10²¹ V/m². The mesh changes the quadrupole splitting by more than its size, so it isn't given as a value.", "By Löwdin's projections, Sn's valence shell holds 1.76 s and 2.51 p electrons, of which the p orbital along the axis of Vzz holds 0.77 electrons, and the two across it 0.87 each on average. These counts move charge from anions to cations, so they compare only between sites with like neighbours, and to about 0.03 electron. In our tests an imbalance of under 0.2 electron followed the gradient poorly. In a few test crystals an s electron was worth about +3.6 mm/s of shift, and a p electron −0.4."]}, "run_times": {"this_property": ["r²SCAN single point with electric field gradients, 2 runs (5 atoms): 19 s (1,944 k-points) and 34 s (4,000 k-points) on 4 vCPUs (Intel Xeon).", "r²SCAN single point (5 atoms, 864 k-points): 13 s on 4 vCPUs (Intel Xeon).", "Together these used 4.4 vCPU-minutes."]}}